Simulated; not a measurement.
{"material": "amorphous Ge₁₅In₁₃Se₇₂", "nominal_atomic_percent": {"Ge": 15.0, "In": 13.0, "Se": 72.0}, "how_its_cells_were_made": "A learned potential (a NEP) cooled 6 melts of about 100 atoms (starting temperature 1200 K) at 0.7 K/ps, under 0.3 GPa, and another, PET-MAD, annealed them. VASP, in r²SCAN+rVV10 without spin, then relaxed each glass's atoms and volume at 0 K. The melts were cooled under a load, which was chosen to bring six trial glasses near their measured densities. So fast a quench leaves more disorder than a real glass has, and the composition may really crystallise or unmix.", "cell": "Number 5 of 6. One cell's values scatter about the glass's.", "atoms_in_the_cell": {"Ge": 15, "In": 12, "Se": 70}, "structure": {"method": "A learned potential's quench, last relaxed in r²SCAN+rVV10 by our DFT code.", "cubic_cell_side_angstrom": 14.244, "positions_angstrom": {"Ge": [[12.68, 5.52, 14.09], [9.49, 1.62, 2.06], [4.22, 1.77, 10.29], [12.24, 6.34, 9.75], [3.73, 12.53, 1.33], [2.56, 6.34, 6.87], [1.61, 8.16, 3.85], [3.57, 9.1, 0.98], [4.14, 5.07, 12.54], [7.77, 4.14, 4.54], [7.23, 0.0, 0.78], [10.17, 13.08, 7.15], [3.15, 12.63, 8.59], [11.95, 8.45, 7.64], [1.14, 9.62, 7.17]], "In": [[10.26, 7.83, 12.2], [12.29, 0.31, 9.76], [9.38, 6.29, 1.9], [1.14, 2.96, 5.66], [9.0, 7.5, 5.5], [0.68, 3.26, 2.18], [12.8, 0.66, 4.79], [13.35, 1.49, 13.1], [3.46, 2.0, 13.71], [5.03, 3.95, 7.04], [2.87, 0.39, 4.26], [10.65, 10.01, 2.97]], "Se": [[1.06, 11.48, 8.67], [8.42, 5.19, 6.53], [13.25, 9.7, 6.14], [9.7, 9.05, 7.45], [4.92, 0.51, 12.14], [11.89, 1.69, 1.39], [6.25, 5.45, 11.43], [2.87, 7.08, 12.4], [4.68, 8.3, 13.28], [7.15, 9.59, 11.52], [7.78, 5.21, 13.13], [14.11, 8.68, 2.28], [0.54, 5.47, 0.87], [11.02, 12.96, 5.0], [4.78, 11.75, 10.11], [2.95, 11.98, 13.4], [13.25, 3.34, 4.22], [13.12, 12.91, 13.26], [5.39, 10.18, 8.43], [4.09, 12.27, 6.43], [8.04, 11.87, 7.21], [9.39, 9.94, 10.98], [2.47, 0.65, 9.07], [10.79, 13.11, 12.82], [6.04, 8.39, 9.82], [2.76, 3.45, 11.31], [12.81, 13.96, 2.27], [11.6, 12.3, 8.83], [4.49, 4.16, 0.43], [4.88, 6.5, 6.57], [10.73, 4.47, 0.61], [10.82, 1.04, 11.88], [12.87, 2.51, 8.57], [1.93, 12.78, 2.8], [5.02, 10.66, 2.06], [0.85, 0.37, 6.07], [12.66, 8.7, 9.91], [9.28, 1.01, 7.67], [1.17, 1.25, 0.49], [10.18, 5.73, 10.65], [1.76, 7.79, 8.57], [6.02, 2.61, 9.07], [2.32, 4.07, 7.7], [8.46, 10.81, 4.23], [7.19, 8.84, 4.2], [8.28, 7.42, 13.98], [7.06, 13.75, 8.08], [14.15, 5.18, 10.69], [9.79, 2.99, 3.96], [7.08, 5.52, 2.79], [0.13, 13.87, 11.35], [7.35, 12.62, 13.29], [1.62, 10.3, 0.26], [5.99, 2.69, 4.99], [13.17, 10.75, 2.87], [4.97, 0.12, 5.8], [10.93, 7.42, 3.65], [12.3, 6.1, 7.4], [8.74, 13.66, 2.52], [3.32, 7.29, 2.46], [12.72, 3.98, 12.12], [12.55, 7.75, 13.45], [4.95, 0.33, 1.58], [7.92, 2.25, 0.41], [11.35, 2.16, 6.77], [10.15, 10.29, 0.38], [2.56, 9.82, 5.25], [2.86, 2.99, 3.61], [0.98, 6.26, 5.09], [7.83, 10.82, 0.47]]}}, "density": {"method": "The volume that VASP's r²SCAN+rVV10 gave after the learned potential's quench.", "known_error": "It was about 4% under the measured density in 32 chalcogenide glasses and films.", "g_per_cm3": 4.59}, "thermal_conductivity": {"method": "Calculated by the harmonic theory of Allen and Feldman, in r²SCAN+rVV10 without spin, by our plane-wave PAW DFT code. That relaxed the cell's atoms again at its volume, to 0.003 eV/Å, and found its force constants by perturbation theory, at 300 eV and Γ. They were interpolated to 4×4×4 wavevectors. The long-ranged forces of the Born charges are left out in this cell, where the filled and empty levels at that k-point, which may be a defect's, lie within 0.5 eV, and the levels there are smeared by 0.05 eV. A mode's diffusivity sums its couplings to the others by the heat flux, and we gave that sum's delta function a Gaussian's standard deviation of 0.4 meV, which is four spacings of the lower half of the modes. The modes have Bose–Einstein statistics, and the structure is frozen at every temperature. Anharmonicity, the long free paths of sound waves, any electrons' heat and a film's interfaces are left out.", "known_error": "It usually reads low, and it failed its check on changes. For about 35 chalcogenide glasses and films at room temperature, it gave a median of about 0.75 of the measured value, and 0.6 to 1.15 for eight in ten. Most bulk selenides read about 0.7, as did Ge₂Sb₂Te₅, the best-measured film, while one laboratory's films and two Te-rich glasses mostly read high. It followed the changes among bulk Ge–Ga–Se glasses, but among like tellurides it did worse than assuming none. Other temperatures are unchecked, and many such glasses soften or crystallise below 600 K.", "at_300_k_w_per_m_k": 0.146, "along_x_y_and_z_at_300_k_w_per_m_k": [0.14, 0.154, 0.143], "by_temperature_w_per_m_k": {"100 K": 0.132, "150 K": 0.14, "200 K": 0.143, "250 K": 0.145, "300 K": 0.146, "400 K": 0.147, "500 K": 0.147, "600 K": 0.147}}, "run_times": ["r²SCAN+rVV10 relaxation, perturbation theory and Allen–Feldman sums in our DFT code (97 atoms): 917 s on 16 vCPUs (AMD EPYC)."]}